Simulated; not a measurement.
{"formula": "MgCd4Te5", "space_group": "R3m", "property": "point defect", "of": {"defect": "Al on Mg's site"}, "method": {"name": "HSE06 supercell at one k-point, with the atoms held where r²SCAN+rVV10 left them after a search in PBEsol, and corrected for its size", "program": "VASP 6.6.1, with our DFT code for the band gap and the permittivities, and pydefect 0.10.1 for the correction", "known_error": "Twenty donors' levels were 0.13 eV from measured ones on average, but the eight deeper than 0.1 eV were 0.3 off and the worst 1.2."}, "notes": ["Charges from +1 to −1 were calculated, in a supercell of 70 atoms whose images lie 12.2 Å apart. There, at one mean-value k-point, away from Γ, VASP relaxed eleven defect structures with PBEsol, and then, with r²SCAN+rVV10, the best at each charge that the defect held. A relaxation stops, often at its first step in the second functional, once it is predicted to gain under 4 meV more in the first or 8 meV in the second, and that gain is counted. One that runs out of steps may have up to 50 meV left. The size correction (after Kumagai and Oba) uses a static permittivity of 9.6 to 9.8 by axis.", "Only the nearest neighbours are listed, so longer bonds may be left out.", "A shallow level's depth isn't the hybrid's own, since the model takes its mass and permittivity from the study in r²SCAN.", "The remaining notes are on the crystal's structure and ground state.", "The gap in r²SCAN+rVV10 is typically 20 to 30% too narrow, by our tests.", "With spin–orbit coupling a gap in r²SCAN+rVV10 is usually too narrow, so it needn't be nearer the real one than the gap without."], "values": {"host_band_gap_eV": 1.78, "stable_charges": [1, 0], "transition_levels": [{"charges": "+1/0", "above_valence_band_eV": 1.76, "below_conduction_band_eV": 0.02, "kind": "shallow donor"}]}, "structure": {"cell": {"a": 4.601, "c": 56.287}, "sites": [["Mg", "3a", 0, 0, 0], ["Cd", "3a", 0, 0, 0.1998], ["Cd", "3a", 0, 0, 0.3991], ["Cd", "3a", 0, 0, 0.6001], ["Cd", "3a", 0, 0, 0.7995], ["Te", "3a", 0, 0, 0.1496], ["Te", "3a", 0, 0, 0.3488], ["Te", "3a", 0, 0, 0.5499], ["Te", "3a", 0, 0, 0.7493], ["Te", "3a", 0, 0, 0.9504]], "relaxed_in": "r²SCAN+rVV10", "starting_structure": "a calculated one from the Alexandria database"}, "ground_state": {"method": "r²SCAN+rVV10", "program": "our DFT code", "energy_above_hull_meV_per_atom": 1, "magnetic_order": "none"}, "notes_on_the_results": {"notes": ["VASP then ran HSE06 on two of the defect's structures and on the perfect cell, with the atoms held. Those are the states that were stable in r²SCAN or might become so, and the hybrid hasn't tested any other charge. The valence-band top is the perfect cell's highest level, moved by r²SCAN's step from its k-point to the true top, and the gap of 1.8 eV is HSE06's by our DFT code. These values leave out spin–orbit coupling, which narrows the ground state's gap by 0.26 eV.", "As the Fermi level rises through the gap, the defect's charge goes from +1 to 0. (+1/0) is shallow: no deeper state of its electron was found, and a hydrogen-like model with a calculated band mass of 0.13 free-electron masses binds it by roughly 0.018 eV. No negative state was found to be stable in the gap.", "Counting from the valence-band top, the study from r²SCAN+rVV10's energies, in the same gap, has (+1/0) shallow, about 0.018 eV from the conduction-band bottom by a hydrogen-like model.", "At a charge of +1, it has 4 Te at 2.65 Å, where Mg had 4 Te at 2.79 Å."]}, "run_times": {"this_property": ["Our DFT code, r²SCAN single point, 2 runs (10 atoms): 10 s (25 k-points) and 19 s (128 k-points) on 4 vCPUs (AMD EPYC).", "Our DFT code, r²SCAN single point with band energies, 3 runs (10 atoms): from 15 s (25 k-points, bands at 7 k-points) to 30 s (64 k-points, bands at 4 k-points) on 4 vCPUs, summing to 71 s.", "Our DFT code, HSE06 single point (10 atoms, 49 k-points): 62 s on 16 vCPUs (AMD EPYC).", "Our DFT code, r²SCAN DFPT Γ-point phonons, permittivity and Born charges with their ground state (10 atoms, 100 k-points, further k-points of its own for the field's response): 2.1 min on 16 vCPUs (AMD EPYC).", "pydefect, finite-size charge corrections, 14 runs: 2 to 3 s each on 4 vCPUs (AMD EPYC), summing to 38 s.", "Its runs, timed or not, include those on the perfect crystal, and the semilocal search for the defect's structures."]}}